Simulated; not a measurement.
{"formula": "ScCu", "space_group": "Pm-3m", "property": "phonon-limited electrical resistivity", "method": {"name": "Harmonic phonons and their coupling to the electrons by linear response in r²SCAN, without spin–orbit coupling, and then the Boltzmann equation, whose result our own script scales to the converged plasma energy", "program": "dft", "known_error": "In our tests it gave 0.35 to 1.6 times the measured resistivities of 37 compounds, and typically 0.85 times."}, "notes": ["The mesh of phonons stands for a supercell 14 Å wide. The electrons' smearing of 0.4 eV, with which the phonons were calculated, can hide a weak charge-density wave. For the sums over the Fermi surface, the phonons and their coupling were interpolated onto a much denser mesh.", "The wire is a square one along an edge of the cubic cell, whose walls scatter every electron diffusely. Wires in other directions may differ: in our two tests on cubic metals, they gave up to 7% more in NiAl, and about twice as much in ReO₃.", "Spin fluctuations are left out, and if they are strong here they would add to the resistivity.", "In our tests on 20 superconductors, λ in r²SCAN was typically 1.5 times the value inferred from experiment."], "caution": "Some of these results are doubtful; see the notes after them.", "values": {"resistivity_300K_microohm_cm": 23, "resistivity_rise_300K_percent_per_K": 0.35, "resistivity_77K_microohm_cm": 4.7, "resistivity_of_8nm_wire_along_best_of_three_axes_300K_microohm_cm": 30, "current_weighted_mean_free_path_300K_nm": 4.1, "drude_lifetime_300K_fs": 6.8, "electronic_thermal_conductivity_by_wiedemann_franz_300K_W_per_m_K": 31, "plasma_energy_eV": 5.5, "root_mean_square_fermi_speed_1e6_m_per_s": 0.57, "states_of_both_spins_at_fermi_level_per_eV_per_atom": 0.62, "electron_phonon_coupling_lambda": 0.49, "transport_electron_phonon_coupling": 0.63, "phonon_energy_below_which_half_of_the_transport_coupling_lies_meV": 8.6, "phonon_energy_below_which_half_of_the_resistivity_at_77K_lies_meV": 8.0}, "structure": {"cell": {"a": 3.236}, "sites": [["Sc", "1a", 0, 0, 0], ["Cu", "1b", 0.5, 0.5, 0.5]], "relaxed_in": "r²SCAN", "starting_structure": "a measured one from the Crystallography Open Database"}, "ground_state": {"method": "r²SCAN", "program": "dft", "energy_above_hull_meV_per_atom": 0, "magnetic_order": "none"}, "notes_on_the_results": {"notes": ["In μΩ cm, the resistivity is 1207 times the transport coupling, λ_tr, over the square of the plasma energy in eV, times 0.98 for how fully 300 K excites the phonons, and times 0.96 for the rest: the current favours the states that scatter least, and the bands change within kT of the Fermi level. The rise with temperature and the value at 77 K are by Ziman's formula, which at 77 K lay 10 to 80% above the full Boltzmann equation in our tests.", "The mean free path isn't scaled to the converged plasma energy, and its convergence with the mesh for the Fermi surface wasn't checked. With an eighth of the points on the mesh for the Fermi surface, the resistivity comes out within 1%, and the wire's differs by 1%. The full mesh's density of states is within 3% of the converged one. The phonons' own mesh wasn't refined. At q = (0.5, 0, 0) and q = (0.5, 0.5, 0) in the reciprocal axes of the cell that is given, where a distortion would double the primitive cell, the phonons are merely interpolated, so an instability there could be missed.", "The remaining notes are on the crystal's structure and ground state.", "Learned potentials relaxed some other structures of this formula and put them higher, and DFT didn't calculate them, so one may still be lower."]}, "run_times": {"this_property": ["r²SCAN single point (2 atoms, 256 k-points): 4 s on 4 vCPUs (AMD EPYC).", "r²SCAN relaxation, 2 runs (2 atoms): 5 s (2,916 k-points, 2 steps) and 8 s (6,912 k-points, 3 steps) on 4 vCPUs (AMD EPYC).", "r²SCAN DFPT electron–phonon coupling with its ground state, Boltzmann resistivity and Eliashberg equations (2 atoms, 1,458 k-points, 54-point q-mesh, 35,152-point fine k- and q-mesh): 3.6 min on 16 vCPUs (AMD EPYC).", "Together these used 58 vCPU-minutes."]}}